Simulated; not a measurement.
{"formula": "Nb2CS2", "space_group": "P-3m1", "property": "relaxed structure and formation energy", "method": {"name": "r²SCAN+rVV10", "program": "dft", "known_error": "On layered crystals in our tests, it missed measured formation enthalpies by 0.08 eV per atom and volumes by 1.9% on average. Its competing phases and elements may have used any of our builds. Put on one zero, their energies agreed within 0.13 meV per atom in nine of ten, but about one magnetic run in fifty ended in another state."}, "notes": ["The hull is built from a list of measured and predicted phases of these elements, in the same method. Most of those were relaxed by a learned potential and then loosely by DFT, which in a few left the potential's cell as it was.", "In our tests the cohesive energies of 22 transition metals missed by 0.4 eV per atom on average, and a compound carries its elements' errors in proportion.", "The states at the Fermi level are averaged over about 0.1 eV.", "The formation energy is relative to bcc Nb, graphite and orthorhombic S₈."], "caution": "Some of these results are doubtful; see the notes after them.", "structure": {"cell": {"a": 3.279, "c": 8.64}, "sites": [["Nb", "2d", "1/3", "2/3", 0.1379], ["C", "1a", 0, 0, 0], ["S", "2d", "1/3", "2/3", 0.6746]], "relaxed_in": "r²SCAN+rVV10", "before_relaxation": {"source": "a measured one from the Crystallography Open Database", "space_group": "P-3m1", "cell": {"a": 3.269, "c": 8.547}, "sites": [["Nb", "2d", "1/3", "2/3", 0.141], ["C", "1a", 0, 0, 0], ["S", "2d", "1/3", "2/3", 0.667]]}}, "values": {"formation_energy_eV_per_atom": -1.05, "energy_above_hull_meV_per_atom": 36, "cohesive_energy_eV_per_atom": 6.53, "band_gap_eV": 0.0, "states_at_fermi_level_per_eV_per_atom": 0.29, "unenhanced_sommerfeld_coefficient_mJ_per_K2_per_mol_of_atoms": 0.68, "density_g_per_cm3": 5.41, "volume_Å3_per_atom": 16.09, "magnetic_order": "none", "dimensions_of_bonding": 2, "is_polar": false, "nearest_neighbours_Å": {"Nb–C": 2.24, "Nb–S": 2.49}, "neighbours": {"Nb": "3 C at 2.24 Å and 3 S at 2.49 Å [NbC₃S₃ octahedron, angles 82 to 94°]", "C": "6 Nb at 2.24 Å", "S": "3 Nb at 2.49 Å"}, "shortest_distances_of_other_pairs_Å": {"Nb–Nb": 3.04}, "lowest_mixture_of_other_formulas": [{"formula": "Nb2S3", "space_group": "P6_322", "share_of_atoms": 0.667, "formation_energy_eV_per_atom": -1.361, "structure_is_from": "our own calculations"}, {"formula": "NbC", "space_group": "Fm-3m", "share_of_atoms": 0.267, "formation_energy_eV_per_atom": -0.667, "structure_is_from": "the Materials Project"}, {"formula": "C", "share_of_atoms": 0.067}], "energy_above_that_mixture_meV_per_atom": 36}, "measured": ["Measured at an unlisted temperature: a = 3.269 Å and c = 8.547 Å (Sakamaki et al., Journal of Alloys and Compounds 339, 283, 2002; COD 1532142). The relaxed volume is 1.7% larger. In the measured cell, the relaxed fractional coordinates put every atom within 0.07 Å of its measured place.", "Measured on Nb2CS2 (MXene): band gap 0 eV (a metal, no gap).", "Measured: volume 15.82 Å³/atom (diffraction)."], "notes_on_the_results": {"notes": ["DFT reaches this structure both by itself and after a learned potential has taken the relaxation's first steps. No distortion of lower symmetry was looked for, except any that an order of spins or orbitals brings, so the crystal may be unstable against one.", "Through its 3 C and 3 S, Nb shares edges with 9 Nb, and corners with 3 Nb (Nb–C–Nb 180°).", "The strongest bonds, judged by their lengths, form layers, and the shortest contact between those is S–S at 3.56 Å.", "Another structure of this formula, one from the Materials Project in space group R-3m, is level with the crystal, and has nearly the same volume.", "No lower state came from starting with parallel spins.", "Its electrons could fill whole bands, but these overlap the next by at least 1.25 eV."]}, "run_times": {"relaxation_and_ground_state": ["r²SCAN+rVV10 single point, 5 runs (5 atoms): from 3 s (144 k-points, spin-polarised) to 6 s (432 k-points, spin-polarised, light settings) on 4 vCPUs (AMD EPYC), summing to 22 s.", "r²SCAN+rVV10 relaxation, 2 runs (5 atoms): 5 s (1,125 k-points, 5 steps) and 8 s (605 k-points, 7 steps) on 16 vCPUs (AMD EPYC).", "r²SCAN+rVV10 relaxation (5 atoms, 243 k-points, 6 steps): 8 s on 4 vCPUs (AMD EPYC).", "r²SCAN+rVV10 single point with band energies (5 atoms, 576 k-points, bands at 323 k-points): 6 s on 16 vCPUs (AMD EPYC).", "Together these used 7.1 vCPU-minutes."]}}